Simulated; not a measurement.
{"formula": "InGa3O6", "space_group": "P-1", "property": "point defect", "of": {"defect": "Mg on In's site"}, "method": {"name": "r²SCAN supercell at one k-point, searched from several starting structures in PBEsol, relaxed in VASP, given its energies by single points in our DFT code, corrected for its size, and set against HSE06's band edges", "program": "VASP 6.6.1 for the supercells' structures, with our DFT code for their energies, our DFT code for the band edges and the permittivity, and pydefect 0.10.1 for the correction", "known_error": "Twenty-four acceptors' levels were 0.26 eV from measured ones on average, and mostly too deep, and localised holes were up to 0.8 eV too deep; formation energies were 0.5 eV off for Schottky and Frenkel pairs, nearly all in halides, and a like calculation of neutral oxygen vacancies was 0.8 eV off. All those tests but the oxygen vacancies' had VASP's energies for the supercells, and not our DFT code's. The cells weren't relaxed again in our DFT code, which would usually change the energies only slightly. A capture's relaxation and emission peak are more sensitive to that."}, "notes": ["Charges from +1 to −1 were calculated, in a supercell of 80 atoms whose images lie 9.7 Å apart. There, at one mean-value k-point, away from Γ, VASP relaxed nine defect structures with PBEsol, and then, with r²SCAN, the best at each charge that the defect held. A relaxation stops, often at its first step in the second functional, once it is predicted to gain under 4 meV more in the first or 8 meV in the second, and that gain is counted. One that runs out of steps may have up to 50 meV left. The size correction (after Kumagai and Oba) uses a static permittivity of 9.4 to 12.1 by axis.", "The remaining notes are on the crystal's structure and ground state.", "The gap in r²SCAN is typically 20 to 30% too narrow, by our tests."], "caution": "Some of these results are doubtful; see the notes after them.", "values": {"host_band_gap_eV": 3.76, "stable_charges": [0, -1], "further_charges_may_be_stable": true, "transition_levels": [{"charges": "0/-1", "above_valence_band_eV": 1.35, "below_conduction_band_eV": 2.41, "kind": "hole localised at the defect"}], "formation_energy_with_fermi_level_at_valence_band_top_eV": {"+1": null, "0": 1.84, "-1": 3.19}, "formation_energy_with_fermi_level_in_mid_gap_eV": 1.31, "growth_for_these_energies": {"favours_the_defect": "most", "chemical_potentials_from_elements_at_0_K_eV": {"Mg": -5.21, "In": -2.99}, "in_equilibrium_with": ["the phases into which the crystal would decompose, in its place", "O₂ gas at 1000 K and 1 bar", "solid Ga₂O₃ from the Materials Project", "solid MgGa₂O₄ from OQMD"]}, "unpaired_electrons": {"0": 1, "-1": 0}, "capture_of_a_carrier": {"charge_before": 0, "captures": "electron", "zero_phonon_line_eV": 2.41, "relaxation_energy_eV": 1.06, "mean_phonon_energy_meV": 55, "huang_rhys_factor": 19.1, "classical_barrier_to_nonradiative_capture_eV": 0.43, "emission_peak_if_radiative_eV": 1.35, "emission_width_at_300_K_eV": 0.64}}, "structure": {"cell": {"a": 6.289, "b": 6.498, "c": 6.677, "alpha": 72, "beta": 61.95, "gamma": 75.79}, "sites": [["In", "2i", 0.0768, 0.3118, 0.195], ["Ga", "2i", 0.1081, 0.1729, 0.7089], ["Ga", "2i", 0.4052, 0.8117, 0.2941], ["Ga", "2i", 0.4222, 0.6883, 0.8169], ["O", "2i", 0.0628, 0.6664, 0.0614], ["O", "2i", 0.1295, 0.9665, 0.2635], ["O", "2i", 0.2392, 0.3233, 0.4042], ["O", "2i", 0.3013, 0.6778, 0.6035], ["O", "2i", 0.3683, 0.0101, 0.7688], ["O", "2i", 0.4555, 0.3527, 0.9321]], "relaxed_in": "r²SCAN", "starting_structure": "an ordered model of a disordered alloy, made by putting other elements into a structure from the Materials Project or the Crystallography Open Database and relaxing it with the learned potential PET-OMat"}, "ground_state": {"method": "r²SCAN", "program": "our DFT code", "energy_above_hull_meV_per_atom": 12, "magnetic_order": "none"}, "notes_on_the_results": {"notes": ["Aligned by the mean electrostatic potential, HSE06's valence-band top lies 0.84 eV below r²SCAN's, and its conduction-band bottom 0.29 eV above r²SCAN's, whose gap is 2.63 eV with the supercell's settings. Unless it is said below, a deep level stays put while those edges move, so its depth changes by that edge's shift.", "The formation energies and levels are from single points in our DFT code with r²SCAN, at the same k-point, on the structures that VASP relaxed: the perfect cell's and the defect's at charges of +1, 0 and −1, and also as the trapped hole distorts it. The elements' energies are our DFT code's too, as the chemical potentials are. The structures, the spins, the orbitals that decide which states count and the relaxation that follows a capture are VASP's. So are r²SCAN's own gap and band edges above, and the energy by which the perfect crystal traps a carrier, which therefore compares only roughly with the energies here.", "At the level (0/−1) the hole is localised on a single O (one with 2 Ga and 1 Mg neighbours). Its energy is taken from the orbital that it empties, in the distorted cell with that orbital filled, since r²SCAN would spread it out, and moves with the valence-band top from r²SCAN to HSE06. It isn't known whether the defect can turn positive, since no starting structure put a second hole into the first one's distortion.", "At a charge of −1, it has 6 O at 2.03 to 2.16 Å, where In had 6 O at 2.11 to 2.22 Å. At a charge of 0 the defect has the localised hole. 68% of its orbital is on one O, with 15% on another O nearby. The first O's 2 bonds to Ga, of 1.83 Å, lengthen by 0.10 Å, and its bond to Mg, of 2.03 Å, lengthens by 0.12 Å. Farther out, two O at 2.89 to 2.98 Å move most, by 0.20 Å.", "At a charge of +1 it or the atoms near it can rearrange, but the best such structure that was found didn't come out stable: it has 6 O at 1.93 to 2.40 Å, where In had 6 O at 2.11 to 2.22 Å, and lies 0.3 Å off the site, and one O atom has moved 1.5 Å off its site.", "These energies put the crystal 12 meV per atom above its competing phases of other formulas, which is within the functional's error, so it is taken as level with them, which narrows the chemical potentials' range or fixes them.", "At a charge of 0 the defect can capture an electron from the conduction-band bottom, which frees 2.41 eV. The atoms then move, by 2.2 amu^½ Å in mass-weighted distance, and give 1.06 eV to phonons, so the emission peaks at 1.35 eV. Of that relaxation, 0.33 eV is the correction for the cell's size, mostly for the ions' polarisation beyond it. The motion and its forces are only those within the cell. By the forces that set off that motion, the phonons' mean energy is 55 meV, and so the Huang–Rhys factor is 19. That makes the band 0.57 eV wide at half its height in the cold, and 0.64 eV at 300 K. The two states' parabolas cross 0.43 eV up, which is the classical barrier to capture without light. Any error in HSE06's gap passes into these energies. Stiff modes rule the phonons' mean energy, so the Huang–Rhys factor is a lower bound. In our tests in GaN, this method's emission peaks were 0.15 to 0.9 eV too low.", "By this method a hole also traps itself in the perfect crystal, by 0.55 eV, so no more than the rest of its depth binds it to the defect.", "O₂ is taken as no richer than at 1000 K and 1 bar, and all else is at 0 K. With the Fermi level less than 0.58 eV below the conduction-band bottom its energy is below zero, so it would form until it had pushed the Fermi level back.", "Only the nearest neighbours are listed, so longer bonds may be left out. HSE06 often makes so wide a gap too narrow, by a few tenths of an eV or, in the widest, by over 2 eV, so levels may lie further from one edge or both than is given, and one just inside the true gap may be missed. The edges' error also passes into the formation energies of charged states, and of those with a shallow or localised carrier.", "With two or more holes, this defect may have a lower structure than the search found, since two O atoms can then bond, and not every pair was tried. So the values that this is likeliest to change aren't given, and the others are for the structures that were found."]}, "run_times": {"this_property": ["Our DFT code, r²SCAN single point, 6 runs: from 10 s (20 atoms, 48 k-points) to 58 s (80 atoms, 1 k-point, charged cell) on 4 vCPUs, summing to 3.0 min.", "Our DFT code, HSE06 single point with band energies (20 atoms, 48 k-points, bands at 3 k-points): 2.9 min on 16 vCPUs (AMD EPYC).", "Our DFT code, r²SCAN single point with band energies (20 atoms, 100 k-points, bands at 4 k-points): 9 s on 16 vCPUs (AMD EPYC).", "Our DFT code, r²SCAN single point with band energies (20 atoms, 100 k-points, bands at 14 k-points): 56 s on 4 vCPUs (Intel Xeon).", "Our DFT code, r²SCAN DFPT Γ-point phonons, permittivity and Born charges with their ground state (20 atoms, 80 k-points, 80-point k-mesh for the density and further k-points of its own for the field's response): 2.5 min on 16 vCPUs (AMD EPYC).", "pydefect, finite-size charge corrections, 18 runs: 2 to 3 s each on 4 vCPUs (AMD EPYC), summing to 43 s.", "Its runs, timed or not, include those on the perfect crystal, and any on an element, but not those behind its hull of competing phases."]}}